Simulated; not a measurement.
{"formula": "TmCo2B2C", "space_group": "I4/mmm", "property": "orbital make-up of the electronic states", "method": {"name": "r²SCAN, with Löwdin's projections of the states", "program": "our DFT code", "known_error": "In our tests on 61 crystals, our DFT code and VASP agreed within 0.05 eV on a centre and 1 point on a share nine times in ten, but another choice of orbitals often changes a share by 10 to 60% of itself, and typically moves a centre by 0.1 eV, or by 0.3 for an early metal's d and 0.7 for a metal's p."}, "notes": ["Our DFT code projects the states on free atoms' orbitals, made orthogonal by Löwdin's method, and our own script averages over energy, so counts and shares are approximate.", "A shell's centre is the mean energy of the middle 80% of its filled states, over all its element's atoms, and its marks are the means around their 10% and 90% points. Its count includes its share of the bonds, so a formally empty shell has one too.", "Energies are from the Fermi level, and states are counted down to −12 eV, or −17 for Tm 5d, B 2p and C 2p. A shell may have gaps between its marks, so its centre is a mean and needn't be a level. Weight in a distant band can pull a mark far out, and the centre too.", "Densities of states are of both spins, and are converged to about 5%, except beside narrow peaks and in dips. Those at the Fermi level are averaged over about 0.1 eV, so beside a steep edge they take in its tail.", "The rest of the states lies in shells that aren't named, such as most elements' outer s, or in no orbital, as between the atoms. Most metals' empty p shells aren't projected on, so their neighbours' counts and shares take in part of that weight.", "The d shell of Tm is wide enough to take in part of the neighbours' states, so its weight in the filled states and at the Fermi level can be too high.", "The remaining notes are on the crystal's structure and ground state.", "Tm is calculated as trivalent, with its 4f electrons held in the core, so their moment and levels are left out. Its PAW file is pslibrary's, regenerated with an added f projector that was set by agreement with VASP.", "r²SCAN puts the magnetic metals Cr, Fe and Co too low in energy beside many of their compounds, so one that has been made can seem unstable, most of all where that element is among its competing phases.", "r²SCAN can give a metal moments that are too large, or that the real one lacks, and can choose the wrong order."], "structure": {"cell": {"a": 3.442, "c": 10.607}, "sites": [["Tm", "2a", 0, 0, 0], ["Co", "4d", 0, 0.5, 0.25], ["B", "4e", 0, 0, 0.3588], ["C", "2b", 0, 0, 0.5]], "relaxed_in": "r²SCAN", "starting_structure": "a calculated one from the Materials Project"}, "values": {"filled_shells": {"Tm 5d": {"electrons_per_atom": 1.9, "centre_eV": -3.99, "lower_mark_eV": null, "upper_mark_eV": -0.8}, "Co 3d": {"electrons_per_atom": 7.8, "centre_eV": -2.14, "lower_mark_eV": -4.5, "upper_mark_eV": -0.6}, "B 2p": {"electrons_per_atom": 2.6, "centre_eV": -4.49, "lower_mark_eV": -8.6, "upper_mark_eV": -1.6}, "C 2p": {"electrons_per_atom": 3.4, "centre_eV": -4.65, "lower_mark_eV": -9.4, "upper_mark_eV": -0.9}}, "states_at_the_fermi_level_per_eV_per_atom": 0.44, "mean_states_per_eV_per_atom_in_ranges_from_the_fermi_level": {"−1.5 to 0 eV": 0.8, "−0.3 to 0 eV": 0.55, "0 to 0.3 eV": 0.38, "0 to 1.5 eV": 0.41}, "shares_at_the_fermi_level_percent": {"Co 3d": 75, "Tm 5d": 7, "B 2p": 6, "C 2p": 6, "the rest": 6}, "states_at_the_fermi_level_per_eV_per_atom_of_its_element": {"Tm 5d": 0.19, "Co 3d": 0.98, "B 2p": 0.085, "C 2p": 0.15}}, "ground_state": {"method": "r²SCAN", "program": "our DFT code", "energy_above_hull_meV_per_atom": 22, "magnetic_order_without_4f_moments": "antiferromagnetic"}, "notes_on_the_results": {"notes": ["Part of Tm 5d lies far down, among the s bands, which pull its lower mark down to −11.4 eV, so that isn't given as a value.", "Within 1.5 eV of the Fermi level the density of states, per eV and atom and averaged over about 0.1 eV, is highest (1.28) at −1.40 eV. It stays above half of that from −2.38 to −0.53 eV, which reaches beyond those 1.5 eV. Within 1.5 eV of the Fermi level it is lowest (0.31) at +0.90 eV."]}, "run_times": {"this_property": ["Our DFT code, r²SCAN single point with density of states (12 atoms, 400 k-points, 2,527-point k-mesh for the density of states, spin-polarised): 35 s on 16 vCPUs (AMD EPYC)."]}}